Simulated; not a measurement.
{"formula": "C12H14N2NiO8", "space_group": "P-1", "property": "orbital make-up of the electronic states", "method": {"name": "r²SCAN+rVV10, with Löwdin's projections of the states", "program": "our DFT code", "known_error": "In our tests on 61 crystals, our DFT code and VASP agreed within 0.05 eV on a centre and 1 point on a share nine times in ten, but another choice of orbitals often changes a share by 10 to 60% of itself, and typically moves a centre by 0.1 eV, or by 0.3 for an early metal's d and 0.7 for a metal's p."}, "notes": ["Our DFT code projects the states on free atoms' orbitals, made orthogonal by Löwdin's method, and our own script averages over energy, so counts and shares are approximate.", "A shell's centre is the mean energy of the middle 80% of its filled states, over all its element's atoms, and its marks are the means around their 10% and 90% points. Its count includes its share of the bonds, so a formally empty shell has one too.", "What a shell has below the lowest energy that is counted, as in the 2s bands of N, O and F, is left out, so its count can be short.", "Energies are from the valence-band top, and states are counted down to −12 eV. A shell may have gaps between its marks, so its centre is a mean and needn't be a level. Weight in a distant band can pull a mark far out, and the centre too.", "The shares of the highest filled and the lowest empty state are means over any states that are degenerate with them. Those within 0.3 eV can differ, since a flatter band nearby can outweigh that state.", "The rest of the states lies in shells that aren't named, such as most elements' outer s, or in no orbital, as between the atoms. Most metals' empty p shells aren't projected on, so their neighbours' counts and shares take in part of that weight.", "The remaining notes are on the crystal's structure and ground state.", "Without a U, the gap in r²SCAN+rVV10 of a compound with moments on an open d shell can be several times too narrow.", "r²SCAN+rVV10 can choose the wrong magnetic order, or give one to a crystal that really has none."], "caution": "The crystal's structure or ground state is in some doubt; see the notes after the results.", "values": {"filled_shells": {"N 2p": {"electrons_per_atom": 3.5, "centre_eV": -4.99, "lower_mark_eV": -9.6, "upper_mark_eV": -1.9}, "H 1s": {"electrons_per_atom": 0.5, "centre_eV": -7.05, "lower_mark_eV": -9.7, "upper_mark_eV": -3.9}, "Ni 3d": {"electrons_per_atom": 8.2, "centre_eV": -1.3, "lower_mark_eV": -4.5, "upper_mark_eV": -0.3}, "C 2p": {"electrons_per_atom": 2.5, "centre_eV": -5.56, "lower_mark_eV": -9.7, "upper_mark_eV": -2.0}, "O 2p": {"electrons_per_atom": 4.9, "centre_eV": -4.15, "lower_mark_eV": -8.2, "upper_mark_eV": -1.3}}, "shares_within_0.3_eV_of_the_valence_band_top_percent": {"Ni 3d": 58, "O 2p": 16, "N 2p": 14, "C 2p": 4, "H 1s": 1, "the rest": 6}, "shares_within_0.3_eV_of_the_conduction_band_bottom_percent": {"C 2p": 72, "N 2p": 14, "O 2p": 9, "Ni 3d": 1, "the rest": 3}, "shares_of_the_highest_filled_state_percent": {"Ni 3d": 43, "N 2p": 22, "O 2p": 19, "C 2p": 6, "H 1s": 2, "the rest": 8}, "shares_of_the_lowest_empty_state_percent": {"C 2p": 72, "N 2p": 15, "O 2p": 9, "H 1s": 1, "the rest": 3}, "other_spins_edge_below_the_valence_band_top_eV": 0.27, "other_spins_edge_above_the_conduction_band_bottom_eV": 0.02, "top_and_bottom_have_opposite_spins": false}, "structure": {"cell": {"a": 6.738, "b": 10.047, "c": 10.347, "alpha": 99.7, "beta": 105.24, "gamma": 96.8}, "sites": [["N", "2i", 0.2121, 0.1115, 0.2868], ["N", "2i", 0.2106, 0.2553, 0.0958], ["H", "2i", -0.004, 0.3524, 0.4864], ["H", "2i", -0.0227, 0.4984, 0.2039], ["H", "2i", 0.169, 0.5734, 0.3284], ["H", "2i", 0.2058, 0.8051, 0.7187], ["H", "2i", 0.2034, 0.1046, 0.4834], ["H", "2i", 0.2363, 0.6778, 0.7914], ["H", "2i", 0.2377, 0.3666, 0.5556], ["H", "2i", 0.2195, 0.4456, 0.0476], ["H", "2i", 0.2561, 0.8509, 0.0497], ["H", "2i", 0.2694, 0.7306, 0.2409], ["H", "2i", 0.2899, 0.9676, 0.9115], ["H", "2i", 0.3301, 0.1255, 0.7571], ["H", "2i", 0.41, 0.6399, 0.5773], ["H", "2i", 0.4735, 0.5254, 0.6647], ["Ni", "2i", 0.1673, 0.3095, 0.2825], ["C", "2i", 0.2168, 0.0458, 0.3889], ["C", "2i", 0.2303, 0.0431, 0.1673], ["C", "2i", 0.2363, 0.3407, 0.0141], ["C", "2i", 0.2378, 0.1246, 0.0629], ["C", "2i", 0.2379, 0.9082, 0.3777], ["C", "2i", 0.2412, 0.8379, 0.495], ["C", "2i", 0.2471, 0.9049, 0.1472], ["C", "2i", 0.2514, 0.8371, 0.2534], ["C", "2i", 0.2773, 0.0743, 0.9398], ["C", "2i", 0.2866, 0.2999, 0.8929], ["C", "2i", 0.3004, 0.1628, 0.8535], ["C", "2i", 0.3265, 0.4041, 0.8106], ["O", "2i", 0.1334, 0.3737, 0.4717], ["O", "2i", 0.1276, 0.5011, 0.2448], ["O", "2i", 0.1606, 0.7551, 0.784], ["O", "2i", 0.2252, 0.7074, 0.4688], ["O", "2i", 0.2548, 0.9079, 0.6096], ["O", "2i", 0.2832, 0.5211, 0.8458], ["O", "2i", 0.3997, 0.3682, 0.7123], ["O", "2i", 0.4768, 0.3878, 0.3573]], "relaxed_in": "r²SCAN+rVV10", "starting_structure": "a measured one from the Crystallography Open Database"}, "ground_state": {"method": "r²SCAN+rVV10", "program": "our DFT code", "energy_above_hull_meV_per_atom": 133, "magnetic_order": "ferromagnetic", "kind_of_order_is_decided_in_this_method": false}, "notes_on_the_results": {"notes": ["The remaining notes are on the crystal's structure and ground state.", "Its volume ends 7% smaller than in the measured structure from which it began. The calculation leaves out thermal and zero-point expansion.", "The magnetic order is undecided, since the lowest states are too close to rank with confidence."]}, "run_times": {"this_property": ["Our DFT code, r²SCAN+rVV10 single point with density of states (74 atoms, 36 k-points, 324-point k-mesh for the density of states, spin-polarised): 8.8 min on 16 vCPUs (Intel Xeon)."]}}